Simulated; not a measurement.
{"formula": "Sc6Ni2Rh", "space_group": "Immm", "property": "magnetic ground state among collinear orders", "method": {"name": "r²SCAN", "program": "dft", "known_error": "On metals of V to Ni other than oxides and halides in our tests, it told rightly whether a magnet has a net moment or is an antiferromagnet in 82 of 96, made strong magnets' net moments 14% too large on average, and gave moments to 13 of 22 that have no magnetic order. Its competing phases and elements may have used any of our builds. Put on one zero, their energies agreed within 0.13 meV per atom in nine of ten, but about one magnetic run in fifty ended in another state."}, "structure": {"cell": {"a": 8.586, "b": 8.763, "c": 9.031}, "sites": [["Sc", "8l", 0, 0.1736, 0.2013], ["Sc", "8m", 0.3218, 0, 0.2623], ["Sc", "8n", 0.3081, 0.258, 0], ["Ni", "4e", 0.1509, 0, 0], ["Ni", "4g", 0, 0.3742, 0], ["Rh", "2b", 0, 0.5, 0.5], ["Rh", "2c", 0.5, 0.5, 0]], "relaxed_in": "r²SCAN", "starting_structure": "a calculated one from the Alexandria database"}, "values": {"magnetic_order": "none", "kind_of_order_is_decided_in_this_method": true, "net_moment_μB_per_formula_unit": 0.0}, "ground_state": {"method": "r²SCAN", "program": "dft", "energy_above_hull_meV_per_atom": 10}, "notes_on_the_results": {"notes": ["No lower state came from starting with parallel or opposed spins."]}}